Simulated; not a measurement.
{"material": "Ca2Pd3Ge", "structure_type": "space group R-3m", "space_group": "R-3m (166)", "method": "Plane-wave PAW DFT, on a perfect, fully ordered crystal. r²SCAN, PBEsol and RPBE each relaxed it at 0 K within its space group, and searched its primitive cell for a lower electronic or magnetic state. Each keeps its own lattice. The main method is r²SCAN, whose lattice and moments any further method takes, with no such search. Spin–orbit coupling is left out unless it's named. Each film or square line is a flawless single crystal at 295 K, with the bulk's bands, and with walls that are assumed to scatter every electron diffusely. Grain boundaries, liners, surface states and confinement are left out, so the narrowest widths only show that model's limit. It's solved in the relaxation-time approximation, in which each state takes the transport time of the nearest patch of the Fermi surface in the bulk's full Boltzmann solution for scattering by phonons. A mean is over 192 evenly spread orientations, as for long grains in series.", "lab_check": "This model passed its lab check on elemental metals' films. With diffuse faces the main method differed from 16 measured rises in resistivity of thin single-crystal films, of 6 elemental metals and nearly all from one laboratory, by 39% on average (12 too low), where our limit for passing is 50%, and gave about half of the one magnet's. It differed from 12 less certain values by a factor of 1.5 on average. An earlier study of this model missed a stricter limit on more films. Lines are unchecked. No compound has a firm check.", "conventional_cell_by_method": {"r²SCAN": {"a_A": 5.6154, "c_A": 12.3122}, "PBEsol": {"a_A": 5.5655, "c_A": 12.2344}, "RPBE": {"a_A": 5.7322, "c_A": 12.5503}}, "primitive_cell_in_r²SCAN": {"vectors_A": [[2.8077, 1.621, 4.1041], [-2.8077, 1.621, 4.1041], [0.0, -3.242, 4.1041]], "fractional_sites": [["Ca", 0.3717, 0.3717, 0.3717], ["Ca", 0.6283, 0.6283, 0.6283], ["Pd", 0.0, 0.0, 0.5], ["Pd", 0.5, 0.0, 0.0], ["Pd", 0.0, 0.5, 0.0], ["Ge", 0.0, 0.0, 0.0]]}, "largest_difference_from_a_fuller_solution_on_the_Cartesian_axes_at_5_to_20_nm_percent": {"r²SCAN": 1.3, "PBEsol": 1.8, "RPBE": 1.6, "r²SCAN with spin–orbit coupling": 1.4}, "widths_nm": [2, 3, 4, 5, 7, 10, 15, 20, 30, 50], "mean_resistivity_uohm_cm": {"r²SCAN": {"bulk": 14.5, "film": [63.2, 48.9, 41.2, 36.4, 30.6, 26.0, 22.2, 20.2, 18.2, 16.6], "line": [128.0, 91.2, 72.3, 60.9, 47.7, 37.7, 29.8, 25.9, 21.9, 18.8]}, "PBEsol": {"bulk": 14.2, "film": [60.7, 47.0, 39.7, 35.1, 29.6, 25.2, 21.6, 19.7, 17.8, 16.3], "line": [123.0, 87.1, 69.2, 58.3, 45.8, 36.3, 28.8, 25.0, 21.3, 18.3]}, "RPBE": {"bulk": 16.1, "film": [66.1, 51.3, 43.4, 38.4, 32.5, 27.7, 23.9, 21.9, 19.8, 18.2], "line": [132.0, 94.0, 74.8, 63.2, 49.8, 39.6, 31.6, 27.5, 23.5, 20.4]}, "r²SCAN with spin–orbit coupling": {"bulk": 14.9, "film": [64.2, 49.7, 41.9, 37.0, 31.2, 26.5, 22.7, 20.7, 18.7, 17.1], "line": [130.0, 92.3, 73.3, 61.7, 48.4, 38.3, 30.4, 26.4, 22.4, 19.2]}}, "least_and_most_of_the_orientations_tried_in_r²SCAN_uohm_cm": {"film": {"5 nm": [18.7, 46.5], "10 nm": [14.3, 32.6], "20 nm": [11.6, 24.9]}, "line": {"5 nm": [30.1, 77.5], "10 nm": [19.8, 46.8], "20 nm": [14.2, 31.5]}}, "by_top_face_in_r²SCAN_uohm_cm": {"(0001), with the current along [11-20]": {"film": {"5 nm": 40.8, "10 nm": 30.1, "20 nm": 24.0}, "line": {"5 nm": 67.0, "10 nm": 42.7, "20 nm": 30.0}}, "(0001), with the current at right angles to [11-20]": {"film": {"5 nm": 40.8, "10 nm": 30.1, "20 nm": 24.0}, "line": {"5 nm": 74.6, "10 nm": 45.8, "20 nm": 31.1}}, "(10-10), with the current along [-12-10]": {"film": {"5 nm": 38.7, "10 nm": 28.6, "20 nm": 23.1}, "line": {"5 nm": 67.1, "10 nm": 42.8, "20 nm": 30.0}}, "(10-10), with the current at right angles to [-12-10]": {"film": {"5 nm": 19.8, "10 nm": 14.5, "20 nm": 11.6}, "line": {"5 nm": 30.5, "10 nm": 19.8, "20 nm": 14.2}}, "(11-20), with the current along [1-10-1]": {"film": {"5 nm": 25.1, "10 nm": 19.1, "20 nm": 15.7}, "line": {"5 nm": 43.8, "10 nm": 28.2, "20 nm": 20.2}}, "(11-20), with the current at right angles to [1-10-1]": {"film": {"5 nm": 38.5, "10 nm": 26.4, "20 nm": 20.0}, "line": {"5 nm": 67.8, "10 nm": 40.4, "20 nm": 26.7}}, "(10-11), with the current along [01-1-1]": {"film": {"5 nm": 26.0, "10 nm": 19.5, "20 nm": 15.9}, "line": {"5 nm": 43.8, "10 nm": 28.2, "20 nm": 20.2}}, "(10-11), with the current at right angles to [01-1-1]": {"film": {"5 nm": 33.9, "10 nm": 25.1, "20 nm": 20.3}, "line": {"5 nm": 68.0, "10 nm": 41.4, "20 nm": 27.9}}}, "mean_resistivity_of_a_10_nm_line": {"range_across_methods_as_percent_of_their_mean": 8.6, "over_copper's_in_the_same_functional": {"r²SCAN": 4.64, "PBEsol": 4.52, "RPBE": 4.56, "r²SCAN with spin–orbit coupling": 4.72}}, "mean_resistivity_of_a_5_nm_line": {"range_across_methods_as_percent_of_their_mean": 7.9, "over_copper's_in_the_same_functional": {"r²SCAN": 4.2, "PBEsol": 4.06, "RPBE": 4.09, "r²SCAN with spin–orbit coupling": 4.25}}, "run_times": ["r²SCAN relaxation of the crystal, with a search for lower electronic states, in the DFT code (6 atoms): 188 s on 32 vCPUs (Intel Xeon).", "PBEsol relaxation of the crystal, with a search for lower electronic states, in the DFT code (6 atoms): 39 s on 32 vCPUs (AMD EPYC).", "RPBE relaxation of the crystal, with a search for lower electronic states, in the DFT code (6 atoms): 121 s on 32 vCPUs (Intel Xeon).", "r²SCAN phonons and phonon-limited resistivity, in the DFT code (6 atoms): 2,247 s on 32 vCPUs (Intel Xeon).", "PBEsol phonons and phonon-limited resistivity, in the DFT code (6 atoms): 1,338 s on 32 vCPUs (AMD EPYC 9755).", "RPBE phonons and phonon-limited resistivity, in the DFT code (6 atoms): 834 s on 32 vCPUs (Intel Xeon).", "r²SCAN with spin–orbit coupling phonons and phonon-limited resistivity, in the DFT code (6 atoms): 10,742 s on 32 vCPUs (Intel Xeon)."]}